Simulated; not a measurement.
{"material": "AlN with Ca on 8.33% of the cation sites and Hf on 8.33% of the cation sites, as a (0001) film at +2% biaxial strain", "series": ["AlN with 4 X on cation sites and 4 Hf on cation sites, in a cell of 48 formula units, as a film at +2% strain: the element X changes", "AlN with 4 Ca on cation sites and 4 X on cation sites, in a cell of 48 formula units, as a film at +2% strain: the element X changes", "AlN with 4 Ca on cation sites and 4 Hf on cation sites, in a cell of 48 formula units, as a film: the strain changes", "AlN with n Ca on cation sites and n Hf on cation sites, in a cell of 48 formula units, as a film at +2% strain: the number n changes"], "method": "Plane-wave PAW DFT in our DFT code, with static nuclei, in a neutral periodic cell of 48 formula units, Al40Ca4Hf4N48. Structures were searched with the learned potential PET-MAD, which also proposed the steps, and relaxed on r²SCAN+rVV10's forces at the k-point (¼, ¼, ¼). Values in r²SCAN, PBEsol and LDA are each relaxed again in that functional, on its own lattice, and HSE06's are single points on the r²SCAN+rVV10 structures. Energies, gaps and charges are taken on four k-points that include Γ, after a search for lower electronic states, which also tries spin in the main method, and in the others if the gap is narrow. A gap is between the last filled and the first empty level there, a defect's included. The smooth cutoff is centred at 570 eV, or 510 eV in HSE06. The film is a bulk cell with no surfaces, whose plane is held at this strain from the same composition's stress-free wurtzite phase (positive is tensile). Its height is free. The cations are in one fixed quasi-random arrangement. Coordinations are Hoppe's effective ones, with their weighted bond lengths. The layered structure is the wurtzite's own cell, relaxed with each column's mean buckling held at zero, so it needn't be a minimum. Two cells' levels are lined up by the mean electrostatic potential at their N atoms. There is no vibrational, surface or interface energy.", "known_errors": ["The checks against measurements give mean differences, for r²SCAN+rVV10 unless another method is named. Our marks were set beforehand. A value's is in brackets, and changes between compositions or stresses have to be within 50% of their size, with 80% going the right way.", "The lattice constant a, against AlScN and GaScN films: 0.8% off on 13 values (mark 1%); the changes are 31% off; 9 of 9 go the right way. This met our marks.", "The ratio c/a, against AlScN, AlBN, GaScN and ZnMgO films: 0.9% off on 20 values (mark 1.5%); the changes are 33% off; 12 of 12 go the right way. This met our marks.", "The HSE06 gap, against AlScN, AlBN, AlYN and ZnMgO films: 12% off on 13 values (mark 10%); the changes are 39% off; 7 of 8 go the right way. This missed our marks.", "The dopant's share past which rock salt is lower than wurtzite, against where it first appears in films: 33% off on 4 values (mark 25%). This missed our marks. It's 49% against 35 to 40% in AlScN, 37% against 58% in ZnMgO, and 19% against 30% in AlCrN.", "Other dopants weren't checked, nor the effects of vacancies or strain.", "VASP's r²SCAN+rVV10 differs by 1% on 7 energies (of 339 meV per formula unit on average).", "In undoped crystals, on 33 energies (of 350 meV per formula unit on average), the differences from the RPA are 3% for r²SCAN+rVV10, 5% for r²SCAN, 9% for PBEsol, 6% for LDA and 4% for HSE06.", "A doped cell's stress-free phases are searched twice, the second time harder. So a lower form may remain.", "Another quasi-random arrangement of the dopants changed 36 energies between phases by 5% on average, and 27 meV per formula unit at most."], "energy_over_the_wurtzite_phase_meV_per_formula_unit": {"layered hexagonal (held flat)": {"r²SCAN+rVV10": 236.1, "r²SCAN": 243.8, "PBEsol": 197.4, "LDA": 195.9, "HSE06": 236.8, "methods_agree_on_the_sign": "yes"}}, "lowest_of_these": {"r²SCAN+rVV10": "wurtzite", "r²SCAN": "wurtzite", "PBEsol": "wurtzite", "LDA": "wurtzite", "HSE06": "wurtzite"}, "changes": {"from": "AlN with Ca on 8.33% of the cation sites and Hf on 8.33% of the cation sites, as a (0001) film at 0% biaxial strain", "the layered hexagonal (held flat) phase's energy over the wurtzite phase's, in meV per formula unit": {"r²SCAN+rVV10": -128.3, "r²SCAN": -125.9, "PBEsol": -124.6, "LDA": -129.6, "HSE06": -126.2, "methods_agree_on_the_sign": "yes"}, "the wurtzite phase's gap, in eV": {"r²SCAN+rVV10": 0.02, "r²SCAN": 0.03, "PBEsol": 0.03, "LDA": 0.03, "HSE06": 0.02, "methods_agree_on_the_sign": "too close to tell"}, "the wurtzite phase's last filled and first empty levels, in eV": {"HSE06": [0.05, 0.08]}}, "phases": {"wurtzite": {"search": "PET-MAD relaxed 17 starts, of which 17 kept this phase, and r²SCAN+rVV10 refined 1.", "r²SCAN+rVV10": {"a_A": 3.267, "c_A": 4.958, "c_over_a": 1.517, "mean_u": 0.3942, "least_and_most_buckling_of_a_column_A": [0.19, 0.62], "volume_per_cation_site_A3": 22.91, "by_element": {"Al": {"coordination": 3.9, "bond_A": 1.917, "bader_charge_e": 2.49}, "Ca": {"coordination": 4.1, "bond_A": 2.275, "bader_charge_e": 1.44}, "Hf": {"coordination": 4.1, "bond_A": 2.068, "bader_charge_e": 2.35}, "N": {"coordination": 3.7, "bond_A": 1.934, "bader_charge_e": -2.39}}, "mean_stress_in_the_plane_GPa": 6.9}, "r²SCAN": {"a_A": 3.271, "c_A": 4.968}, "PBEsol": {"a_A": 3.275, "c_A": 4.951}, "LDA": {"a_A": 3.249, "c_A": 4.905}, "gap_eV": {"r²SCAN+rVV10": 2.91, "r²SCAN": 2.94, "PBEsol": 2.51, "LDA": 2.49, "HSE06": 3.72}}, "layered hexagonal (held flat)": {"r²SCAN+rVV10": {"a_A": 3.267, "c_A": 4.437, "c_over_a": 1.358, "mean_u": 0.5, "least_and_most_buckling_of_a_column_A": [0.0, 0.0], "volume_per_cation_site_A3": 20.51, "by_element": {"Al": {"coordination": 3.8, "bond_A": 1.887, "bader_charge_e": 2.52}, "Ca": {"coordination": 4.8, "bond_A": 2.189, "bader_charge_e": 1.37}, "Hf": {"coordination": 4.6, "bond_A": 2.055, "bader_charge_e": 2.35}, "N": {"coordination": 3.7, "bond_A": 1.909, "bader_charge_e": -2.4}}, "mean_stress_in_the_plane_GPa": -15.8}, "r²SCAN": {"a_A": 3.271, "c_A": 4.45}, "PBEsol": {"a_A": 3.275, "c_A": 4.427}, "LDA": {"a_A": 3.249, "c_A": 4.381}, "gap_eV": {"r²SCAN+rVV10": 2.2, "r²SCAN": 2.23, "PBEsol": 1.77, "LDA": 1.71, "HSE06": 2.94}, "last_filled_and_first_empty_levels'_shifts_from_the_wurtzite_phase_eV": {"HSE06": [0.79, 0.01]}}}, "r²SCAN+rVV10_structure_of_the_wurtzite_phase": {"cell_A": [[9.801, 0.0, 0.0], [0.0, 11.317, 0.0], [0.0, 0.0, 9.915]], "fractional_positions": {"Al": "0.0012 0.9991 0.0000; 0.1636 0.2464 0.9969; 0.0004 0.1620 0.2502; 0.1592 0.4064 0.2497; 0.9962 0.9987 0.5029; 0.1596 0.2508 0.5022; 0.9973 0.1658 0.7498; 0.1606 0.4086 0.7513; 0.0075 0.5032 0.9948; 0.1579 0.7554 0.0021; 0.0015 0.6716 0.2559; 0.1573 0.9236 0.2510; 0.9949 0.5006 0.5086; 0.1526 0.7579 0.5051; 0.9975 0.6690 0.7504; 0.1594 0.9203 0.7556; 0.3291 0.9973 0.9985; 0.5007 0.2531 0.0048; 0.3303 0.1734 0.2457; 0.5040 0.4036 0.2491; 0.5026 0.2445 0.4974; 0.3321 0.1571 0.7543; 0.3293 0.4913 0.0140; 0.4972 0.7520 0.9987; 0.5068 0.9277 0.2568; 0.5117 0.7561 0.5075; 0.4968 0.9162 0.7523; 0.8324 0.2507 0.9923; 0.6682 0.1593 0.2559; 0.6729 0.9968 0.5063; 0.8343 0.2465 0.5043; 0.6654 0.1663 0.7451; 0.8389 0.4192 0.7554; 0.6632 0.4997 0.9960; 0.8453 0.7517 0.9962; 0.8367 0.9241 0.2568; 0.6775 0.5014 0.5093; 0.8376 0.7527 0.5072; 0.6775 0.6726 0.7531; 0.8422 0.9150 0.7501", "Ca": "0.3313 0.0077 0.4905; 0.5048 0.4042 0.7459; 0.3299 0.6684 0.7518; 0.6683 0.0029 0.9828", "Hf": "0.3269 0.6722 0.2317; 0.3283 0.4907 0.4814; 0.8393 0.4128 0.2399; 0.6716 0.6734 0.2422", "N": "0.9971 0.0039 0.1926; 0.1585 0.2481 0.1885; 0.9975 0.1648 0.4436; 0.1396 0.4108 0.4382; 0.9986 0.0055 0.6941; 0.1624 0.2448 0.6968; 0.9969 0.1661 0.9427; 0.1672 0.4137 0.9472; 0.0132 0.5090 0.1893; 0.1509 0.7607 0.1946; 0.9958 0.6621 0.4463; 0.1388 0.9086 0.4353; 0.0012 0.4992 0.7008; 0.1397 0.7644 0.6918; 0.0039 0.6638 0.9439; 0.1635 0.9175 0.9517; 0.3316 0.0034 0.2035; 0.5057 0.2429 0.1969; 0.3283 0.2058 0.4298; 0.5227 0.4127 0.4471; 0.3262 0.9945 0.7178; 0.4952 0.2150 0.6802; 0.3333 0.1683 0.9507; 0.4947 0.4206 0.9759; 0.3305 0.4838 0.2179; 0.5016 0.7663 0.1929; 0.3327 0.6779 0.4493; 0.5252 0.9079 0.4427; 0.3082 0.4828 0.6763; 0.5271 0.7584 0.6932; 0.3277 0.6602 0.9951; 0.4745 0.9026 0.9407; 0.6722 0.0003 0.2117; 0.8336 0.2383 0.1898; 0.6722 0.1647 0.4476; 0.8352 0.4150 0.4468; 0.6735 0.9988 0.7056; 0.8346 0.2543 0.6952; 0.6640 0.1995 0.9309; 0.8381 0.4211 0.9562; 0.6599 0.4963 0.1924; 0.8477 0.7581 0.1928; 0.6736 0.6644 0.4471; 0.8354 0.9149 0.4502; 0.6940 0.5137 0.6970; 0.8374 0.7511 0.6968; 0.6694 0.6684 0.9570; 0.8615 0.9038 0.9367"}}, "run_times": ["one phase's search with PET-MAD, and its r²SCAN+rVV10 relaxations in our DFT code, 2 runs (96 atoms): 186 to 216 s each on 8 vCPUs (AMD EPYC).", "one phase's r²SCAN+rVV10 relaxations in our DFT code as a clamped film, with starts and steps from PET-MAD (96 atoms): 136 s on 8 vCPUs (Intel Xeon).", "one route's r²SCAN+rVV10 relaxations and elastic bands in our DFT code, with starts and steps from PET-MAD (96 atoms): 659 s on 8 vCPUs (AMD EPYC 9755).", "r²SCAN+rVV10 single points in our DFT code, with a search for lower electronic states and Bader charges (96 atoms): 453 s on 8 vCPUs (AMD EPYC 9755).", "the phases, bands and saddle relaxed again in r²SCAN, in our DFT code, with steps from PET-MAD (96 atoms): 426 s on 8 vCPUs (AMD EPYC 9755).", "r²SCAN single points in our DFT code, with a search for lower electronic states (96 atoms): 178 s on 8 vCPUs (AMD EPYC 9755).", "the phases, bands and saddle relaxed again in PBEsol, in our DFT code, with steps from PET-MAD (96 atoms): 429 s on 8 vCPUs (AMD EPYC 9755).", "PBEsol single points in our DFT code, with a search for lower electronic states (96 atoms): 48 s on 8 vCPUs (AMD EPYC 9755).", "the phases, bands and saddle relaxed again in LDA, in our DFT code, with steps from PET-MAD (96 atoms): 326 s on 8 vCPUs (AMD EPYC 9755).", "LDA single points in our DFT code, with a search for lower electronic states (96 atoms): 55 s on 8 vCPUs (AMD EPYC 9755).", "HSE06 single points in our DFT code, with a search for lower electronic states (96 atoms): 26 s on one H100."]}